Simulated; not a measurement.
{"formula": "AgTcO4F", "space_group": "P-1", "property": "relaxed structure and formation energy", "method": {"name": "r²SCAN+rVV10", "program": "dft", "known_error": "On layered crystals in our tests, it missed measured formation enthalpies by 0.08 eV per atom and volumes by 1.9% on average. Its competing phases and elements may have used any of our builds. Put on one zero, their energies agreed within 0.13 meV per atom in nine of ten, but about one magnetic run in fifty ended in another state."}, "notes": ["The hull is built from a list of measured and predicted phases of these elements, in the same method. Most of those were relaxed by a learned potential and then loosely by DFT, which in a few left the potential's cell as it was.", "In our tests the cohesive energies of 22 transition metals missed by 0.4 eV per atom on average, and a compound carries its elements' errors in proportion.", "The density takes Tc's mass number as 98.", "A label such as O1 counts that element's sites, in the structure's order.", "The formation energy is relative to fcc Ag, hcp Tc, O₂ molecules and F₂ molecules.", "Our list of phases has no other structure of this formula, so none was compared.", "Technetium has no stable isotope, so this crystal is radioactive.", "Its gap is called direct or indirect in the zone of the magnetic cell, which is twice as large as the crystal's primitive cell and folds its bands.", "Without a U, the gap in r²SCAN+rVV10 of a compound with moments on an open d shell can be several times too narrow.", "r²SCAN+rVV10 can choose the wrong magnetic order, or give one to a crystal that really has none."], "values": {"formation_energy_eV_per_atom": -1.209, "energy_above_hull_meV_per_atom": 94, "cohesive_energy_eV_per_atom": 4.37, "band_gap_eV": 0.61, "gap_is_direct": true, "least_direct_gap_eV": 0.61, "density_g_per_cm3": 5.15, "volume_Å3_per_atom": 13.29, "magnetic_order": "antiferromagnetic", "kind_of_order_is_decided_in_this_method": true, "net_moment_μB_per_formula_unit": 0.0, "dimensions_of_bonding": 3, "is_polar": false, "nearest_neighbours_Å": {"Tc–O": 1.69, "Ag–F": 2.1}, "neighbours": {"Ag": "2 F at 2.10 and 2.47 Å and 4 O (1 at 2.10, 2 at 2.14 and 1 at 2.66 Å) [AgF₂O₄ octahedron, uneven bonds, angles 78 to 112°]", "Tc": "4 O at 1.69 to 1.76 Å and 1 F at 2.38 Å [TcO₄ tetrahedron, angles 102 to 122°]", "O1, O2 and O4": "1 Tc at 1.73 to 1.76 Å and 1 Ag at 2.10 to 2.14 Å (Tc–O–Ag 122 to 138°)", "O3": "1 Tc at 1.69 Å and 1 Ag at 2.66 Å (Tc–O–Ag 132°)", "F": "2 Ag at 2.10 and 2.47 Å and 1 Tc at 2.38 Å"}, "shortest_distances_of_other_pairs_Å": {"Ag–Ag": 3.28, "Ag–Tc": 3.42}, "lowest_mixture_of_other_formulas": [{"formula": "AgTcO4", "space_group": "I4_1/a", "share_of_atoms": 0.659, "formation_energy_eV_per_atom": -1.245, "structure_is_from": "the Materials Project"}, {"formula": "TcO2F3", "space_group": "P2_1/c", "share_of_atoms": 0.198, "formation_energy_eV_per_atom": -1.927, "structure_is_by_analogy": true}, {"formula": "Ag3F4", "space_group": "I-42d", "share_of_atoms": 0.077, "formation_energy_eV_per_atom": -1.259, "structure_is_by_analogy": true}, {"formula": "O2", "space_group": "C2/m", "share_of_atoms": 0.066, "formation_energy_eV_per_atom": -0.068, "structure_is_from": "the Materials Project"}], "energy_above_that_mixture_meV_per_atom": 94}, "structure": {"cell": {"a": 5.218, "b": 5.578, "c": 6.849, "alpha": 75.26, "beta": 78.33, "gamma": 77.82}, "sites": [["Ag", "2i", 0.2338, 0.1202, 0.3274], ["Tc", "2i", 0.2893, 0.3721, 0.782], ["O", "2i", 0.0131, 0.4857, 0.3012], ["O", "2i", 0.2413, 0.1496, 0.0079], ["O", "2i", 0.3831, 0.6089, 0.8469], ["O", "2i", 0.4334, 0.7378, 0.3848], ["F", "2i", 0.1637, 0.0681, 0.6465]], "relaxed_in": "r²SCAN+rVV10", "before_relaxation": {"source": "a calculated one from the Alexandria database", "space_group": "C2/m", "cell": {"a": 9.821, "b": 7.285, "c": 7.705, "beta": 111.31}, "sites": [["Ag", "4i", 0.1693, 0, 0.1814], ["Tc", "4i", 0.3551, 0, 0.7073], ["O", "4i", 0.2274, 0, 0.477], ["O", "4i", 0.47, 0, 0.2945], ["O", "8j", 0.168, 0.3048, 0.1747], ["F", "4i", 0.0947, 0, 0.8956]]}}, "notes_on_the_results": {"notes": ["A learned potential took the first steps in at least one of the crystal's relaxations, and DFT finished the one that gave this structure. No distortion of lower symmetry was looked for, except any that an order of spins or orbitals brings, so the crystal may be unstable against one.", "The crystal's relaxation began in space group C2/m with 14 atoms in the primitive cell, and didn't keep that symmetry.", "Through its 4 O and 2 F, Ag shares an edge with 1 Ag, and corners with 6 Tc. Through its 4 O and 1 F, Tc shares corners with 6 Ag."]}, "run_times": {"relaxation_and_ground_state": ["The learned potential PET-MAD, first guess at the structure, which DFT may not use (14 atoms): 19 s on 4 vCPUs (AMD EPYC).", "r²SCAN+rVV10 single point, 6 runs (14 atoms): from 8 s (60 k-points, light settings) to 21 s (60 k-points, spin-polarised, light settings) on 4 vCPUs (Intel Xeon), summing to 1.7 min.", "r²SCAN+rVV10 single point, 37 runs (spin-polarised): from 4 s (14 atoms, 64 k-points, light settings) to 1.7 min (28 atoms, 120 k-points) on 16 vCPUs, summing to 13 min.", "r²SCAN+rVV10 relaxation, 16 runs (spin-polarised): from 11 s (14 atoms, 48 k-points, 3 steps) to 3.1 min (28 atoms, 40 k-points, 18 steps) on 16 vCPUs (Intel Xeon), summing to 13 min.", "r²SCAN+rVV10 single point, 19 runs (spin-polarised, light settings): from 21 s (14 atoms, 96 k-points) to 2.1 min (28 atoms, 48 k-points) on 4 vCPUs (Intel Xeon), summing to 20 min.", "r²SCAN+rVV10 single point, 3 runs (28 atoms, 128 k-points, spin-polarised): 62 to 79 s each on 16 vCPUs (Intel Xeon), summing to 3.5 min.", "r²SCAN+rVV10 relaxation, 2 runs (28 atoms, 60 k-points, spin-polarised): 91 s (2 steps) and 2.8 min (6 steps) on 16 vCPUs (Intel Xeon).", "r²SCAN+rVV10 single point with band energies, 3 runs (28 atoms, 128 k-points, spin-polarised): from 51 s (bands at 38 k-points) to 2.3 min (bands at 15 k-points) on 16 vCPUs (Intel Xeon), summing to 4.8 min.", "Together these used 12 vCPU-hours."]}}